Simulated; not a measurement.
{"formula": "VN", "space_group": "Fm-3m", "property": "the elastic constants, and the bulk, shear and Young's moduli", "method": {"name": "small strains, starting from the crystal as relaxed in RPBE", "program": "our DFT code", "run_in": "RPBE", "as_run": ["Our DFT code strained the relaxed crystal, in RPBE."], "in_general": "The cell is strained slightly along each independent direction, its atoms are relaxed, and the elastic constants are read from the stresses, in the ground state's own method and magnetic order. The moduli are Hill's means for a dense polycrystal at 0 K. They say how a perfect crystal gives at first, and nothing of when it yields or breaks. Our DFT code, VASP or ABINIT gives the forces and stresses, and our own scripts fit the constants to them. Outside our DFT code they also relax the atoms, and they correct VASP's stress for its cutoff."}, "notes": ["Our DFT code strained the relaxed crystal, in RPBE."], "values": {"bulk_modulus_in_GPa": 264, "shear_modulus_in_GPa": 144, "Young's_modulus_in_GPa": 365}, "structure": {"cell": {"a": 4.153}, "sites": [["V", "4a", 0, 0, 0], ["N", "4b", 0.5, 0.5, 0.5]], "relaxed_in": "RPBE", "starting_structure": "a measured one from the Crystallography Open Database"}, "notes_on_the_results": {"notes": ["Elastic constants in GPa (atoms relaxed under strains of about 2%, averaged over magnetic domains): C₁₁ = 509, C₁₂ = 142, C₄₄ = 122.", "A polycrystal, by Hill's mean: bulk modulus 264 GPa, shear modulus 144 GPa, Young's modulus 365 GPa, Poisson's ratio 0.27."]}, "run_times": {"this_calculation": ["Our DFT code, RPBE relaxation in a fixed cell for the elastic constants, 6 runs (4 atoms, 11,250 k-points, spin-polarised, 1 step): 15 to 60 s each on 16 vCPUs (Intel Xeon), summing to 3.3 min."]}}